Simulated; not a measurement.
{"series": "Permittivity and gap: rock-salt MO with 1 Ca for M in 16 formula units, stress-free", "what_changes": "M", "about": "These values are gathered from the members' own records, and the series may have further members that aren't given here. A pair of members is compared in the methods that have both. The methods disagree on it if two put it in opposite orders, each by more than any stated margin, and it's otherwise too close to tell if one is within that margin. Signs are counted likewise. A percentage is null where the mean size is within the margin. Agreement between methods doesn't show that they're right.", "quantities": [{"quantity": "1000 over the mean static permittivity", "methods_and_checks": [{"for": ["Ba"], "about": "DFT in VASP at 0 K, in small ordered cells, from structures that the learned potential PET-MAD proposed. Each functional has its own relaxations. Of the checks against measurements that bear on such cells, r²SCAN+rVV10 passed 2 and missed 1, as the members' records say. It missed the check of changes with doping and alloying. A doped cell is one arrangement in one shape of cell, either of which can decide the sign of a change."}, {"for": ["Mg"], "about": "DFT in VASP at 0 K, in small ordered cells, from structures that the learned potential PET-MAD proposed. Each functional has its own relaxations. Of the checks against measurements that bear on such cells, r²SCAN+rVV10 passed 2 and missed 1, as the members' records say. It missed the check of changes with doping and alloying. A doped cell is one arrangement in one shape of cell, either of which can decide the sign of a change. Measured films of about Mg₁₃Be₃O₁₆ have a permittivity of 18 (Lee and others), nearly twice MgO's, which this method misses: r²SCAN+rVV10 gives about 9.6, against MgO's 9.5."}], "members": [{"member": "Ba", "note": "By formal charges, its ions' shifts give a polarisation in µC/cm² of 3.6 in r²SCAN+rVV10, 7.1 in PBEsol and 7 in the LDA. Its own record lists a doubt.", "r²SCAN+rVV10": 10.6, "PBEsol": 15.8, "LDA": 16.6}, {"member": "Mg", "r²SCAN+rVV10": 95.9, "PBEsol": 90.1, "LDA": 96.7}], "agreement": {"margin": 0.8, "all methods": {"on_each_member's_sign": {"agree": 2, "disagree": 0}, "on_each_pair's_order": {"agree": 1, "disagree": 0}}, "PBEsol against r²SCAN+rVV10": {"on_each_member's_sign": {"agree": 2, "disagree": 0}, "on_each_pair's_order": {"agree": 1, "disagree": 0}, "mean_difference": -0.3, "mean_absolute_difference_as_percent_of_the_mean_size": 10.3, "mean_absolute_difference_in_changes_between_members_as_percent_of_their_mean_size": 12.9}, "LDA against r²SCAN+rVV10": {"on_each_member's_sign": {"agree": 2, "disagree": 0}, "on_each_pair's_order": {"agree": 1, "disagree": 0}, "mean_difference": 3.4, "mean_absolute_difference_as_percent_of_the_mean_size": 6.4, "mean_absolute_difference_in_changes_between_members_as_percent_of_their_mean_size": 6.1}}}, {"quantity": "the permittivity between fields of ±1 MV/cm along the most polarisable axis", "methods_and_checks": ["DFT in VASP at 0 K, in small ordered cells, from structures that the learned potential PET-MAD proposed. Each functional has its own relaxations. For such cells it has no check against measurements. A doped cell is one arrangement in one shape of cell, either of which can decide the sign of a change."], "members": [{"member": "Ba", "note": "The field switches it in every functional. Its own record lists a doubt.", "r²SCAN+rVV10": 81.1, "PBEsol": 114.0, "LDA": 110.0}, {"member": "Mg", "r²SCAN+rVV10": 10.4, "PBEsol": 11.1, "LDA": 10.3}], "agreement": {"margin": 2.4, "all methods": {"on_each_member's_sign": {"agree": 2, "disagree": 0}, "on_each_pair's_order": {"agree": 1, "disagree": 0}}, "PBEsol against r²SCAN+rVV10": {"on_each_member's_sign": {"agree": 2, "disagree": 0}, "on_each_pair's_order": {"agree": 1, "disagree": 0}, "mean_difference": 16.8, "mean_absolute_difference_as_percent_of_the_mean_size": 36.7, "mean_absolute_difference_in_changes_between_members_as_percent_of_their_mean_size": 45.5}, "LDA against r²SCAN+rVV10": {"on_each_member's_sign": {"agree": 2, "disagree": 0}, "on_each_pair's_order": {"agree": 1, "disagree": 0}, "mean_difference": 14.4, "mean_absolute_difference_as_percent_of_the_mean_size": 31.7, "mean_absolute_difference_in_changes_between_members_as_percent_of_their_mean_size": 41.0}}}, {"quantity": "the gap, in eV", "methods_and_checks": ["DFT in VASP at 0 K, in small ordered cells, from structures that the learned potential PET-MAD proposed. Each functional has its own relaxations, but for the hybrids and any G₀W₀, which are on the r²SCAN+rVV10 structures. Of the checks against measurements that bear on such cells, HSE06 passed 1 and missed none, as the members' records say. A doped cell is one arrangement in one shape of cell, either of which can decide the sign of a change."], "members": [{"member": "Ba", "note": "Its own record lists a doubt.", "r²SCAN+rVV10": 2.32, "PBEsol": 1.94, "LDA": 1.77, "HSE06": 3.36, "dielectric-dependent hybrid": 3.94}, {"member": "Mg", "r²SCAN+rVV10": 5.55, "PBEsol": 4.49, "LDA": 4.87, "HSE06": 6.46, "dielectric-dependent hybrid": 7.8}], "agreement": {"margin": 0.02, "all methods": {"on_each_member's_sign": {"agree": 2, "disagree": 0}, "on_each_pair's_order": {"agree": 1, "disagree": 0}}, "PBEsol against r²SCAN+rVV10": {"on_each_member's_sign": {"agree": 2, "disagree": 0}, "on_each_pair's_order": {"agree": 1, "disagree": 0}, "mean_difference": -0.72, "mean_absolute_difference_as_percent_of_the_mean_size": 18.3, "mean_absolute_difference_in_changes_between_members_as_percent_of_their_mean_size": 21.1}, "LDA against r²SCAN+rVV10": {"on_each_member's_sign": {"agree": 2, "disagree": 0}, "on_each_pair's_order": {"agree": 1, "disagree": 0}, "mean_difference": -0.615, "mean_absolute_difference_as_percent_of_the_mean_size": 15.6, "mean_absolute_difference_in_changes_between_members_as_percent_of_their_mean_size": 4.0}, "HSE06 against r²SCAN+rVV10": {"on_each_member's_sign": {"agree": 2, "disagree": 0}, "on_each_pair's_order": {"agree": 1, "disagree": 0}, "mean_difference": 0.975, "mean_absolute_difference_as_percent_of_the_mean_size": 24.8, "mean_absolute_difference_in_changes_between_members_as_percent_of_their_mean_size": 4.0}, "dielectric-dependent hybrid against r²SCAN+rVV10": {"on_each_member's_sign": {"agree": 2, "disagree": 0}, "on_each_pair's_order": {"agree": 1, "disagree": 0}, "mean_difference": 1.94, "mean_absolute_difference_as_percent_of_the_mean_size": 49.2, "mean_absolute_difference_in_changes_between_members_as_percent_of_their_mean_size": 19.5}}}]}